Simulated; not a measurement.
{"formula": "Sc5CoRh4", "space_group": "P4/mmm", "property": "electric field gradients and quadrupole couplings", "method": {"name": "r²SCAN", "program": "dft", "known_error": "In our tests on 74 crystals, none a known magnet or with a U, 83 quadrupole couplings lay typically 10% from the measured ones, but small ones can be far off, and in four salts with nearly degenerate d orbitals Fe's Mössbauer splittings were mostly 1.6 to 3 times too large."}, "notes": ["The gradients are those of the magnetic state, whose order, uneven filling of the orbitals or slight distortion can give a site a gradient or an asymmetry that the structure's symmetry forbids. An NQR line leaves out the hyperfine field of that order, which would split it.", "The remaining notes are on the crystal's structure and ground state.", "r²SCAN can give a metal moments that are too large, or that the real one lacks, and can choose the wrong order."], "caution": "Some of these results are doubtful; see the notes after them.", "values": {"sites": null}, "structure": {"cell": {"a": 3.202, "c": 15.932}, "sites": [["Sc", "1a", 0, 0, 0], ["Sc", "2g", 0, 0, 0.2022], ["Sc", "2g", 0, 0, 0.404], ["Co", "1d", 0.5, 0.5, 0.5], ["Rh", "2h", 0.5, 0.5, 0.1007], ["Rh", "2h", 0.5, 0.5, 0.3017]], "relaxed_in": "r²SCAN", "starting_structure": "a calculated one from the Alexandria database"}, "ground_state": {"method": "r²SCAN", "program": "dft", "energy_above_hull_meV_per_atom": 0, "magnetic_order": "antiferromagnetic", "kind_of_order_is_decided_in_this_method": false}, "notes_on_the_results": {"notes": ["The gradients are for atoms at rest. Vzz is the tensor's principal value of largest size, in 10²¹ V/m², and η its asymmetry. C_Q is the size of eQVzz/h, for ⁴⁵Sc, which has spin 7/2 and Q = −220 mb (Stone, IAEA, INDC(NDS)-0833, 2021). A site's number counts its element's sites in the structure's order. None is given as a value, since a gradient at Sc didn't settle.", "At Sc1, Vzz = −0.048 along c and η = 0, so ⁴⁵Sc has C_Q = 0.254 MHz and its highest NQR line at 0.054 MHz. A coarser mesh of k-points changes it by 46%.", "The gradient at Sc2 didn't settle, since its Vzz of about −0.01 changes by 0.06 on a coarser mesh of k-points.", "At Sc3, Vzz = +0.39 along c (towards a neighbouring Sc) and η = 0, so ⁴⁵Sc has C_Q = 2.08 MHz and its highest NQR line at 0.447 MHz. A coarser mesh of k-points changes it by 6%.", "Vzz at other sites: Co +0.77, Rh1 +0.17, Rh2 −0.29. Vzz at Co and Rh is unsure, since it changes much with the k-points.", "At another element's site that isn't called unsure, a coarser mesh of k-points may change the gradient by up to a quarter, or by 0.04 × 10²¹ V/m² where it is small.", "The remaining notes are on the crystal's structure and ground state.", "The magnetic order is undecided, since the lowest states are too close to rank with confidence."]}, "run_times": {"this_property": ["r²SCAN single point with electric field gradients, 2 runs (20 atoms, spin-polarised): 43 s (256 k-points) and 93 s (578 k-points) on 16 vCPUs (AMD EPYC)."]}}